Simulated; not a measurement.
{"what": "The least recoil energy that knocks MoF off a surface, as in sputtering and in the ion step of plasma atomic layer etching", "surface": "bare Mo(110), then modified (added F: 4 in the cell, or 4.8 per nm²)", "kick": "It's given to the group MoF, led by its Mo, with ligands that it shared with its neighbours, along the outward normal. All its atoms get the same velocity, whereas a real collision usually hits one. Of a recoil of the Mo alone, only 83% would be the motion of the group as a whole, so its threshold could be quite different.", "series": "Other records change the material, its ending, the modifier, its coverage, the kicked atoms or the angle.", "method": "Born–Oppenheimer molecular dynamics in plane-wave PAW DFT, with r²SCAN in VASP, a cutoff of 400 eV and no dipole correction. It has a shifted 2×2 mesh, Gaussian smearing of 0.2 eV, whose free energy it follows, and the PAW files F and Mo.", "search": "The kicked atoms are given one common velocity, and the rest start still, at 0 K. Velocity Verlet moves them on VASP's forces, with no thermostat and a time step that keeps each move under about 0.1 Å. As bonds stretch, the electrons are solved again from spin-polarised starts, and a lower state is taken. A trial near the threshold then goes back to about where that state became the lower. The energy that it still gains is added to the outward motion of the kicked atoms and their ligands. A trial ends once the leading atom has turned back, or has come clear, with whatever it carries, by 2.5 Å more than the covalent radii's sum and at least 4 Å, or by 0.8 Å less once it's over the whole slab and pulled by under 0.2 eV/Å. One that does neither in 1.6 ps or 700 steps, or that nears the slab's next image, counts as not leaving. One that is clear counts as leaving if it has energy to spare. That is its kinetic energy along the normal, less the binding that remains and the numerical drift of the total energy, of which a hot molecule, or one with atoms that weren't kicked, is charged only its rise's share. The binding comes from the slab and the fragment calculated apart, each neutral and as it stands. Kicks are tried until one that takes it off and one that doesn't lie within 6%. That assumes that a stronger kick never does less, which can fail where the atom runs into others or can take them with it. Where that seemed likely, a weaker kick was tried too.", "limits": "This is one site and one direction, and counts only the first flight. What leaves is taken to be neutral, and the electrons stay in their lowest state that was found. Their total spin is free to change, which a real flight may be too quick for, and would then cost more. There are no vibrations, which would spread the threshold, and no spin–orbit coupling, which would lower it for a heavy open-shell atom. It isn't the ion energy at which sputtering begins, since an ion passes on only part of its energy, and that has to be turned outwards.", "check_against_measurements": "Three thresholds in r²SCAN were checked against electron-beam damage. A threshold's largest part is the energy to free an atom, which was checked by 24 elements' cohesive energies, without zero-point or spin–orbit terms. In r²SCAN those are a mean of 0.36 eV (6%) off, and the differences between elements 0.51 eV (25%), of which 94% have the right sign. The three thresholds meet the marks that were set beforehand, but those differences miss theirs, of 20%, so a comparison between elemental solids is rough. Mo's own cohesive energy is 5.70 eV, 16.5% under the measured one (Kittel, 2005). Its bonds to other elements weren't checked.", "slab": "Mo₆₀F₄, over 84 Å². The slab was cut from the bulk crystal, with 5 atomic layers. The lowest 2 are held at the bulk's places. The modified layer is the lowest, in r²SCAN+rVV10 in our DFT code, of those that learned potentials proposed after 6,667 trial structures. A plasma leaves a layer that is less ordered, and often thicker. Its lattice is r²SCAN+rVV10's, from our DFT code. Its free atoms were relaxed in r²SCAN in VASP, to a largest force of 0.04 eV/Å.", "threshold_in_r²SCAN": {"eV": 9.55, "between_eV": [9.299, 9.81], "found": "as the middle of those two kicks, to within 2.7%", "the_Mo_leaves_just_above_it_as": "MoF", "ratio_to_the_frozen_removal_energy": 1.12}, "the_kicked_atoms": {"about": "In r²SCAN, before the kick. Bonds are judged by distance, up to 1.25 times the covalent radii's sum, but none is counted between a compound's cations, and only one for an H on a non-metal. Bader's charges scatter by about 0.1 e between like atoms.", "kicked_mass_Da": 114.9, "depth_of_the_Mo_under_the_highest_atom_Å": 1.37, "bonds_to_the_rest_Å": {"Mo–Mo": [2.48, 2.51, 2.72, 2.73, 3.0, 3.06, 3.06, 3.12, 3.13, 3.3], "Mo–F": [2.33], "F–Mo": [2.13, 2.32]}, "bonds_within_the_group_Å": {"Mo–F": [2.3]}, "in_the_way": "Going straight, a kicked Mo would pass 1.88 Å from F 61. They're 2.33 Å apart at rest, and their covalent radii sum to 2.11. So it probably has to squeeze past, and the threshold may not be a measure of its bonds alone.", "Bader_charges_e": {"the_kicked_Mo": 0.34, "the_whole_group": -0.38, "mean_of_the_atoms_that_hold_it": {"F": -0.72, "Mo": 0.13}}}, "frozen_removal_energy": {"about": "The energy to take the kicked atoms far away with every atom frozen, theirs and the slab's, as single points on the r²SCAN structure. The slab and the free atoms are each neutral, and each the lowest that a few starting spins led to. The other methods start from r²SCAN's electronic states, and only rVV10 has long-range dispersion. Nothing relaxes, so it's more than a desorption energy.", "eV": {"r²SCAN": 8.54, "r²SCAN+rVV10": 9.02, "PBEsol": 9.94, "RPBE": 7.54}, "the_methods": "agree that it costs energy", "spread_eV": 2.4, "spread_%_of_r²SCAN's": 28.1, "moments_in_r²SCAN_μB": {"free MoF": 5, "the slab that is left": 0.0}}, "trials_in_r²SCAN": [{"kick_eV": 9.299, "outcome": "the Mo turned back", "after_fs": 352, "steps_calculated": 116, "highest_rise_of_the_group's_centre_Å": 3.98, "gained_by_changes_of_spin_state_eV": 0.02, "drift_of_the_total_energy_%_of_the_kick": 0.4}, {"kick_eV": 9.81, "outcome": "MoF leaves", "after_fs": 263, "steps_calculated": 90, "highest_rise_of_the_group's_centre_Å": 4.58, "kinetic_energy_along_the_normal_eV": 0.25, "binding_that_remains_eV": 0.17, "spare_eV": 0.07, "gained_by_changes_of_spin_state_eV": 0.03, "drift_of_the_total_energy_%_of_the_kick": 0.3}, {"kick_eV": 10.35, "outcome": "MoF leaves", "after_fs": 229, "steps_calculated": 81, "highest_rise_of_the_group's_centre_Å": 4.8, "kinetic_energy_along_the_normal_eV": 0.76, "binding_that_remains_eV": 0.14, "spare_eV": 0.58, "gained_by_changes_of_spin_state_eV": 0.03, "drift_of_the_total_energy_%_of_the_kick": 0.6}, {"kick_eV": 12.26, "outcome": "MoF leaves", "after_fs": 165, "steps_calculated": 67, "highest_rise_of_the_group's_centre_Å": 4.84, "kinetic_energy_along_the_normal_eV": 2.82, "binding_that_remains_eV": 0.16, "spare_eV": 2.62, "gained_by_changes_of_spin_state_eV": 0.04, "drift_of_the_total_energy_%_of_the_kick": 0.4}], "the_slowest_flight_that_left": {"about": "In r²SCAN, after the kick of 9.81 eV. The rise, the kinetic energy and the pull are along the normal, for the centre of mass of the kicked atoms with any ligands that hung on them, less any that have broken away. Their moment is that within the PAW spheres, which hold only part of it.", "columns": ["fs", "rise_Å", "kinetic_energy_eV", "the_cell's_potential_energy_eV", "pull_back_eV_per_Å", "moment_μB"], "rows": [[14.33, 0.56, 8.13, 1.6, 4.89, 0.0], [29.41, 1.07, 5.87, 3.24, 3.3, 2.16], [46.13, 1.57, 4.61, 4.3, 2.21, 2.94], [63.99, 2.04, 3.63, 5.13, 2.1, 3.4], [86.7, 2.55, 2.59, 6.27, 1.93, 3.73], [112.85, 3.04, 1.72, 6.97, 1.54, 3.61], [145.31, 3.53, 1.03, 7.93, 1.29, 3.84], [187.81, 4.01, 0.54, 7.95, 0.8, 3.87], [253.19, 4.52, 0.26, 7.91, 0.24, 4.02]], "hardest_pull_eV_per_Å": 5.12, "at_a_rise_of_Å": 0.74, "as_MoF_comes_clear": {"angle_from_the_normal_deg": 46, "kinetic_energy_of_its_sideways_motion_eV": 0.26, "kinetic_energy_of_its_rotation_and_vibration_eV": 0.21, "kinetic_energy_of_the_slab_eV": 1.23, "largest_move_of_an_atom_of_the_slab_Å": 0.55}}, "tests_of_the_method": {"The frozen removal energy in r²SCAN on a shifted 4×4 mesh": {"eV": 8.59, "difference_eV": 0.05, "difference_%": 0.6}}, "structure": {"about": "In Å, with atoms counted from 0.", "cell": [[10.428, 0.0, 0.0], [-3.792, 8.044, 0.0], [0.0, 0.0, 24.3]], "symbols": ["Mo", "Mo", "Mo", "Mo", "Mo", "Mo", "Mo", "Mo", "Mo", "Mo", "Mo", "Mo", "Mo", "Mo", "Mo", "Mo", "Mo", "Mo", "Mo", "Mo", "Mo", "Mo", "Mo", "Mo", "Mo", "Mo", "Mo", "Mo", "Mo", "Mo", "Mo", "Mo", "Mo", "Mo", "Mo", "Mo", "Mo", "Mo", "Mo", "Mo", "Mo", "Mo", "Mo", "Mo", "Mo", "Mo", "Mo", "Mo", "Mo", "Mo", "Mo", "Mo", "Mo", "Mo", "Mo", "Mo", "Mo", "Mo", "Mo", "Mo", "F", "F", "F", "F"], "positions": [[-0.474, 4.692, 2.0], [0.0, 7.373, 2.0], [1.422, 0.67, 2.0], [1.896, 3.352, 2.0], [2.37, 6.033, 2.0], [4.266, 2.011, 2.0], [4.74, 4.692, 2.0], [5.214, 7.373, 2.0], [6.636, 0.67, 2.0], [7.11, 3.352, 2.0], [-2.844, 6.033, 2.0], [-0.948, 2.011, 2.0], [0.948, 5.362, 4.223], [5.214, 0.0, 4.223], [2.844, 1.341, 4.223], [3.318, 4.022, 4.223], [3.792, 6.703, 4.223], [5.688, 2.681, 4.223], [6.162, 5.362, 4.223], [0.0, 0.0, 4.223], [8.058, 1.341, 4.223], [-1.896, 4.022, 4.223], [-1.422, 6.703, 4.223], [0.474, 2.681, 4.223], [2.368, 6.028, 6.446], [6.635, 0.682, 6.447], [4.261, 2.009, 6.444], [4.74, 4.705, 6.447], [5.21, 7.37, 6.443], [7.107, 3.346, 6.442], [-2.837, 6.031, 6.453], [1.423, 0.659, 6.447], [-0.947, 2.02, 6.444], [-0.476, 4.685, 6.448], [0.006, 7.371, 6.455], [1.893, 3.359, 6.444], [3.788, 6.724, 8.684], [8.057, 1.334, 8.683], [5.665, 2.697, 8.684], [6.17, 5.37, 8.666], [-0.02, 0.023, 8.672], [-1.894, 4.015, 8.708], [-1.402, 6.674, 8.708], [2.831, 1.365, 8.671], [0.479, 2.678, 8.659], [0.949, 5.357, 8.714], [5.211, 0.006, 8.67], [3.324, 4.019, 8.685], [5.25, 7.213, 10.854], [-0.905, 2.038, 10.846], [7.119, 3.4, 10.779], [-2.924, 6.143, 10.83], [1.45, 0.609, 10.777], [-0.376, 4.456, 10.924], [-0.021, 7.497, 10.823], [4.365, 1.89, 10.85], [1.859, 3.325, 10.856], [2.32, 6.049, 10.775], [6.622, 0.825, 10.838], [4.641, 4.796, 10.833], [3.662, 3.321, 12.287], [0.583, 6.073, 12.294], [4.585, 8.663, 12.284], [-2.202, 4.766, 12.294]], "held_atoms": [0, 1, 2, 3, 4, 5, 6, 7, 8, 9, 10, 11, 12, 13, 14, 15, 16, 17, 18, 19, 20, 21, 22, 23], "kicked_atoms": [53, 63], "direction_of_the_kick": [0, 0, 1], "moves_of_over_0.2_Å_by_the_end_of_the_trial_at_9.81_eV": {"Mo 49": [0.15, 0.17, -0.02], "Mo 53": [-1.19, -1.23, 4.64], "Mo 55": [0.08, 0.07, 0.18], "Mo 58": [0.11, 0.14, 0.16], "F 60": [0.48, 0.15, 0.22], "F 61": [0.22, -0.05, -0.18], "F 62": [-0.12, -0.14, 0.17], "F 63": [2.19, -0.59, 4.28]}}, "run_times": ["r²SCAN relaxation in VASP (64 atoms): 1,079 s on 32 vCPUs (Intel Xeon).", "single point in VASP (r²SCAN), 7 runs (62 to 64 atoms): 236 to 1,026 s each on 32 vCPUs (AMD EPYC, Intel Xeon).", "single points of a free atom or molecule in VASP, in several spin states (r²SCAN), 4 runs (2 atoms): 254 to 397 s each on 16 vCPUs (AMD EPYC, Intel Xeon).", "a leg of a r²SCAN trajectory in VASP, 15 runs (64 atoms): 2,022 to 9,166 s each on 32 vCPUs (AMD EPYC, Intel Xeon).", "single points in VASP (r²SCAN, r²SCAN+rVV10, PBEsol, RPBE), 2 runs (62 to 64 atoms): 372 to 447 s each on 32 vCPUs (AMD EPYC, Intel Xeon).", "single points of a free atom or molecule in VASP, in several spin states (r²SCAN, r²SCAN+rVV10, PBEsol, RPBE) (2 atoms): 218 s on 16 vCPUs (AMD EPYC).", "r²SCAN single point in VASP, with Bader's charges by critic2 (64 atoms): 448 s on 32 vCPUs (AMD EPYC)."]}